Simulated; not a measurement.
{"formula": "Sr2PtAu3Ge4", "space_group": "P-4m2", "property": "relaxed structure and formation energy", "method": {"name": "r²SCAN", "program": "dft", "known_error": "On alloys and other crystals with few anions or none in our tests, it missed measured formation enthalpies by 0.05 eV per atom and volumes by 1.5% on average. Its competing phases and elements may have used any of our builds. Put on one zero, their energies agreed within 0.13 meV per atom in nine of ten, but about one magnetic run in fifty ended in another state."}, "notes": ["A learned potential took the relaxation's first steps, and DFT finished it. No distortion of lower symmetry was looked for, except any that an order of spins or orbitals brings, so the crystal may be unstable against one.", "The values with spin–orbit coupling rest on a further run, with no atom moved. All the others leave it out.", "The hull is built from a list of measured and predicted phases of these elements, in the same method. Most of those were relaxed by a learned potential and then loosely by DFT, which in a few left the potential's cell as it was.", "In our tests the cohesive energies of 22 transition metals missed by 0.4 eV per atom on average, and a compound carries its elements' errors in proportion.", "The states at the Fermi level are averaged over about 0.1 eV.", "A label such as Au1 counts that element's sites, in the structure's order.", "The formation energy is relative to fcc Sr (ferromagnetic in r²SCAN, unlike the real metal; the moments lower that metal by about 8 meV per Sr atom), fcc Pt, fcc Au and diamond Ge.", "Our list of phases has no other structure of this formula, so none was compared."], "structure": {"cell": {"a": 4.5, "c": 10.427}, "sites": [["Sr", "2g", 0, 0.5, 0.247], ["Pt", "1a", 0, 0, 0], ["Au", "1b", 0.5, 0.5, 0], ["Au", "2g", 0, 0.5, 0.6329], ["Ge", "1c", 0.5, 0.5, 0.5], ["Ge", "1d", 0, 0, 0.5], ["Ge", "2g", 0, 0.5, 0.8789]], "relaxed_in": "r²SCAN", "before_relaxation": {"source": "a calculated one from the Alexandria database", "space_group": "P-4m2", "cell": {"a": 4.537, "c": 10.586}, "sites": [["Sr", "2g", 0, 0.5, 0.2452], ["Pt", "1a", 0, 0, 0], ["Au", "1b", 0.5, 0.5, 0], ["Au", "2g", 0, 0.5, 0.6354], ["Ge", "1c", 0.5, 0.5, 0.5], ["Ge", "1d", 0, 0, 0.5], ["Ge", "2g", 0, 0.5, 0.8792]]}}, "values": {"formation_energy_eV_per_atom": -0.569, "energy_above_hull_meV_per_atom": 36, "cohesive_energy_eV_per_atom": 4.08, "band_gap_eV": 0.0, "states_at_fermi_level_per_eV_per_atom": 0.45, "unenhanced_sommerfeld_coefficient_mJ_per_K2_per_mol_of_atoms": 1.06, "density_g_per_cm3": 9.85, "volume_Å3_per_atom": 21.11, "magnetic_order": "none", "formation_energy_with_spin_orbit_eV_per_atom": -0.578, "band_gap_with_spin_orbit_eV": 0.0, "states_at_fermi_level_with_spin_orbit_per_eV_per_atom": 0.45, "dimensions_of_bonding": 3, "is_polar": false, "nearest_neighbours_Å": {"Au–Ge": 2.56, "Pt–Ge": 2.58, "Sr–Au": 3.42}, "neighbours": {"Sr": "6 Au at 3.42 Å, 2 Pt at 3.42 Å and 8 Ge (4 at 3.44 and 4 at 3.47 Å) [1 more Ge at 3.84 Å]", "Pt": "4 Ge at 2.58 Å, 4 Au at 3.18 Å and 4 Sr at 3.42 Å", "Au1": "4 Ge at 2.58 Å, 4 Pt at 3.18 Å and 4 Sr at 3.42 Å", "Au2": "5 Ge (1 at 2.56 and 4 at 2.64 Å) and 4 Sr at 3.42 Å", "Ge1 and Ge2": "4 Au at 2.64 Å, 4 Ge at 3.18 Å and 4 Sr at 3.47 Å [distorted cuboctahedron]", "Ge3": "3 Au (1 at 2.56 and 2 at 2.58 Å), 2 Pt at 2.58 Å and 4 Sr at 3.44 Å [1 more Sr at 3.84 Å]"}, "lowest_mixture_of_other_formulas": [{"formula": "SrAu3Ge", "space_group": "P4/nmm", "share_of_atoms": 0.5, "formation_energy_eV_per_atom": -0.554, "structure_is_from": "the Materials Project"}, {"formula": "SrPtGe3", "space_group": "I4mm", "share_of_atoms": 0.5, "formation_energy_eV_per_atom": -0.657, "structure_is_from": "the Materials Project"}], "energy_above_that_mixture_meV_per_atom": 36}, "notes_on_the_results": {"notes": ["No lower state came from starting with parallel spins."]}, "run_times": {"relaxation_and_ground_state": ["The learned potential PET-MAD, first guess at the structure, which DFT may not use (10 atoms): 12 s on 4 vCPUs (AMD EPYC).", "r²SCAN single point, 5 runs (10 atoms): from 9 s (144 k-points, light settings) to 26 s (432 k-points) on 4 vCPUs (AMD EPYC), summing to 88 s.", "r²SCAN relaxation (10 atoms, 196 k-points, 4 steps): 9 s on 16 vCPUs (AMD EPYC).", "r²SCAN single point with band energies (10 atoms, 216 k-points, bands at 121 k-points): 18 s on 16 vCPUs (AMD EPYC).", "r²SCAN single point with density of states (10 atoms, 147 k-points, 1,176-point k-mesh for the density of states): 18 s on 16 vCPUs (AMD EPYC).", "r²SCAN+SOC single point with density of states (10 atoms, 147 k-points, 1,176-point k-mesh for the density of states): 43 s on 16 vCPUs (AMD EPYC).", "Together these used 30 vCPU-minutes."]}}